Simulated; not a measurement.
{"formula": "Ag3B6O10I", "space_group": "Pnma", "property": "spin–orbit splittings at the band edges", "method": {"name": "r²SCAN with spin–orbit coupling", "program": "dft", "known_error": "In our tests on 11 semiconductors with no atom heavier than tellurium, r²SCAN's split-off energies were typically 5% under the measured ones (in Carrier and Wei, arXiv:cond-mat/0403409), while its gaps are usually too narrow, and its spin splittings have had only one test against measurement (Sakano et al., arXiv:1205.3005)."}, "notes": ["The bands, and so the gap, were made self-consistent with spin–orbit coupling, with no atom moved.", "The crystal has an inversion, which with time reversal keeps every level twofold, so no band's spins are split.", "The remaining notes are on the crystal's structure and ground state.", "r²SCAN puts Cu's and Ag's filled d levels too high, so such a compound's gap is typically 0.8 to 1.5 eV too narrow, and can close."], "structure": {"cell": {"a": 12.815, "b": 9.752, "c": 8.418}, "sites": [["Ag", "4c", 0.1149, 0.25, 0.0232], ["Ag", "8d", 0.0507, 0.1085, 0.3151], ["B", "4c", 0.1698, 0.25, 0.6268], ["B", "4c", 0.4732, 0.25, 0.8126], ["B", "8d", 0.1946, 0.618, 0.309], ["B", "8d", 0.2344, 0.0137, 0.5615], ["O", "4c", 0.0771, 0.25, 0.7228], ["O", "4c", 0.2637, 0.25, 0.7387], ["O", "8d", 0.0808, 0.6296, 0.3268], ["O", "8d", 0.1751, 0.1273, 0.5254], ["O", "8d", 0.213, 0.5065, 0.2013], ["O", "8d", 0.2443, 0.5959, 0.4618], ["I", "4c", 0.4124, 0.25, 0.3617]], "relaxed_in": "r²SCAN", "starting_structure": "a measured one from the Crystallography Open Database"}, "values": {"r²SCAN_gap_without_the_coupling_eV": 3.03, "r²SCAN_gap_with_the_coupling_eV": 2.98, "valence_top_at": "Γ", "conduction_bottom_at": "Γ", "valence_spin_splitting_meV": 0, "valence_spin_splitting_coefficient_α_eV_Å": 0, "conduction_spin_splitting_meV": 0, "conduction_spin_splitting_coefficient_α_eV_Å": 0}, "ground_state": {"method": "r²SCAN", "program": "dft", "energy_above_hull_meV_per_atom": 0, "magnetic_order": "none"}, "notes_on_the_results": {"notes": ["Without the coupling, neither edge is a threefold level that lies clear of the other bands, so no split-off energy is given."]}, "run_times": {"this_property": ["r²SCAN+SOC single point with band energies (80 atoms, 12 k-points, with a search for the band edges over many further k-points): 2.5 min on 16 vCPUs (Intel Xeon)."]}}